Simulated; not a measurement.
{"formula": "AgZn", "space_group": "Cmcm", "property": "relaxed structure and formation energy", "method": {"name": "r²SCAN", "program": "dft", "known_error": "On alloys and other crystals with few anions or none in our tests, it missed measured formation enthalpies by 0.05 eV per atom and volumes by 1.5% on average. Its competing phases and elements may have used any of our builds. Put on one zero, their energies agreed within 0.13 meV per atom in nine of ten, but about one magnetic run in fifty ended in another state."}, "notes": ["A learned potential took the relaxation's first steps, and DFT finished it. No distortion of lower symmetry was looked for, except any that an order of spins or orbitals brings, so the crystal may be unstable against one.", "The hull is built from a list of measured and predicted phases of these elements, in the same method. Most of those were relaxed by a learned potential and then loosely by DFT, which in a few left the potential's cell as it was.", "In our tests the cohesive energies of 22 transition metals missed by 0.4 eV per atom on average, and a compound carries its elements' errors in proportion.", "The states at the Fermi level are averaged over about 0.1 eV.", "The formation energy is relative to fcc Ag and hcp Zn."], "caution": "Some of these results are doubtful; see the notes after them.", "structure": {"cell": {"a": 2.836, "b": 10.332, "c": 4.264}, "sites": [["Ag", "4c", 0, 0.1703, 0.25], ["Zn", "4c", 0, 0.4306, 0.25]], "relaxed_in": "r²SCAN", "before_relaxation": {"source": "a calculated one from the Alexandria database", "space_group": "P2_1/m", "cell": {"a": 2.873, "b": 4.327, "c": 5.399, "beta": 104.36}, "sites": [["Ag", "2e", 0.1679, 0.25, 0.3397], ["Zn", "2e", 0.4287, 0.25, 0.8599]]}}, "values": {"formation_energy_eV_per_atom": -0.035, "energy_above_hull_meV_per_atom": 13, "cohesive_energy_eV_per_atom": 2.21, "band_gap_eV": 0.0, "states_at_fermi_level_per_eV_per_atom": 0.24, "unenhanced_sommerfeld_coefficient_mJ_per_K2_per_mol_of_atoms": 0.57, "density_g_per_cm3": 9.21, "volume_Å3_per_atom": 15.62, "magnetic_order": "none", "dimensions_of_bonding": 3, "is_polar": false, "nearest_neighbours_Å": {"Zn–Zn": 2.57, "Ag–Zn": 2.69}, "neighbours": {"Ag": "7 Zn (1 at 2.69, 4 at 2.76 and 2 at 2.85 Å) and 6 Ag (2 at 2.84 and 4 at 3.04 Å)", "Zn": "4 Zn (2 at 2.57 and 2 at 2.84 Å) and 7 Ag (1 at 2.69, 4 at 2.76 and 2 at 2.85 Å)"}, "lowest_mixture_of_other_formulas": [{"formula": "Ag6Zn7", "space_group": "R-3m", "share_of_atoms": 0.812, "formation_energy_eV_per_atom": -0.052, "structure_is_from": "Alexandria"}, {"formula": "Ag2Zn", "space_group": "P-62m", "share_of_atoms": 0.188, "formation_energy_eV_per_atom": -0.038, "structure_is_from": "Alexandria"}], "energy_above_that_mixture_meV_per_atom": 13}, "measured": ["Measured on ZnAg (phase not stated): band gap 0 eV (metallic, no gap).", "Measured on AgZn (Pm-3m): formation enthalpy -13 kJ/mol, or -0.068 eV/atom.", "Measured on AgZn (Pm-3m): formation enthalpy -0.068 eV/atom.", "Measured on AgZn (Pm-3m): formation enthalpy -13 kJ/mol.", "Measured on ZnAg (Pm-3m): volume 15.72 Å³/atom (diffraction)."], "notes_on_the_results": {"notes": ["The crystal's relaxation began in space group P2_1/m with 4 atoms in the primitive cell, and ended within 0.03 Å of the higher symmetry of space group Cmcm.", "Another structure of this formula, one from the Materials Project in space group Pm, lies 4 meV per atom below the crystal, which counts as a tie, and has nearly the same volume.", "Another structure of this formula, a measured one (COD 9008800) in space group Pm-3m, lies 4 meV per atom above the crystal, which counts as a tie, and has nearly the same volume.", "No lower state came from starting with parallel spins."]}, "run_times": {"relaxation_and_ground_state": ["The learned potential PET-MAD, first guess at the structure, which DFT may not use (4 atoms): 13 s on 4 vCPUs (AMD EPYC).", "r²SCAN single point, 4 runs (4 atoms): from 7 s (480 k-points, light settings) to 8 s (480 k-points, spin-polarised, light settings) on 4 vCPUs (AMD EPYC), summing to 31 s.", "r²SCAN relaxation, 2 runs (4 atoms, 7 steps): 9 s (624 k-points) and 26 s (3,420 k-points) on 16 vCPUs (AMD EPYC).", "r²SCAN single point with band energies (4 atoms, 700 k-points, bands at 925 k-points): 6 s on 16 vCPUs (AMD EPYC).", "Together these used 14 vCPU-minutes."]}}